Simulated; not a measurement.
{"material": "amorphous SiO₂/largely crystalline HfO₂ with an oxide layer of 50% Lu and 50% Tl", "family": "dipole layers between amorphous silica and largely crystalline hafnia", "design": {"dopant": "Tl", "codopant": "Lu", "share": 50}, "added_cations_1e14_per_cm2": {"Lu": 3.63, "Tl": 3.63}, "method": "Learned potentials made this structure. NEP89 quenched the two films, and PET-MAD relaxed them, and then, with every mass set to 25 u, melted the middle of the stack at 5000 K, held it at 3200 K for 4.5 ps, cooled it to 1400 K in 9 ps and then to 100 K, and relaxed it. r²SCAN at 500 eV (PAW, Γ point, dipole correction) then relaxed it for up to 12 steps, towards 0.12 eV/Å. Atoms tagged 0 stayed where the potentials put them, and those tagged 2 moved as one body. The undoped stacks' and crystalline oxides' values were calculated beforehand in the DFT code, with the same PAW files. A threshold shift is the vacuum step of a blank, which is the same stack with a layer of HfO₂, less this stack's.", "check_against_measurements": "This method missed its check: for six elements, differences between mean shifts were 0.32 V off, where 0.25 was allowed and predicting no change gives 0.44. That supports a large change's direction, and not its size. The other quantities are unchecked. No measured shift was compared for Lu. No measured shift was compared for Tl.", "limits": "There is no silicon channel, gate metal or fixed charge, and the layer was put at the interface by hand. The potentials have no explicit long-range electrostatics. PET-MAD's energies favour large dipoles more than r²SCAN's do, so it probably exaggerates differences between layers. The slab's free faces can set its gap. The melt's height is fixed by an assumed volume for each oxide, which the added thickness mostly repeats.", "note": "This is one small glass. Its step scatters from glass to glass by 0.6 to 1.2 V, depending on the layer, so only the mean of many is a prediction. A state's shares are as the DFT code divides it among the atoms, and another division would give other shares.", "zero_of_the_shifts": "The blank only adds HfO₂ to HfO₂, which should shift nothing, yet its vacuum step lies 0.26 ± 0.05 V from that of the stack with no layer, for an unknown cause. So the zero of these shifts is unsure by about that much, and those from the blank were mostly more negative than the measured ones.", "threshold_shift_of_all_cells_V": {"mean": -0.734, "standard_error": 0.084, "cells": 125, "mean_from_the_stack_with_no_layer": -0.454}, "r2SCAN": {"vacuum_step_hafnia_less_silica_eV": -0.612, "slab_gap_eV": 3.269, "highest_filled_state_shares": {"O": 0.76, "Si": 0.0, "Hf": 0.01, "Tl": 0.16, "Lu": 0.06}, "lowest_empty_state_shares": {"O": 0.31, "Si": 0.03, "Hf": 0.01, "Tl": 0.64, "Lu": 0.01}, "threshold_shift_V": -0.618, "largest_force_left_eV_per_angstrom": 0.074, "dopants": {"Lu": {"effective_coordination_number": 5.29, "oxygen_bond_angstrom": 2.201, "share_of_its_oxygens_on_Si": 0.2, "share_of_its_oxygens_on_Hf": 0.8}, "Tl": {"effective_coordination_number": 1.92, "oxygen_bond_angstrom": 2.46, "share_of_its_oxygens_on_Si": 0.29, "share_of_its_oxygens_on_Hf": 0.57}}, "Si_O_Si_bridges": 46, "oxygens_on_one_Si": 4, "O_O_bonds": 0}, "structure_from_the_learned_potentials": {"cell_angstrom": [10.5, 10.5, 29.0], "elements": "O Si O O Si Si O O O O O Si O Si O Si O O Si O O O O Si Si O Si O Si O Si O O O Si Si O O Si O O O Si O Si O Si Si Si O O O Si Si O O O Si O O O O O O O Si O O O O O O O O O Hf Hf O O O O O O O O Hf O O O O O O O Hf O O O O O O Hf Hf O O O O Hf O Hf Hf O O O Hf Hf O O O O Hf O O O Hf O Hf O O O Hf Hf Hf O Hf O Hf O Hf Hf Hf Hf O O Hf Tl O O O Lu O Lu O O O Tl O Tl Tl Lu Lu", "tags": "1000001100100110001011011011110010101011100100010011000011100010000010102122111222221221122212122111122111111221111212211121222222222211112211111111111111111111", "positions_angstrom": [[8.77, 9.452, 9.559], [5.124, 1.172, 6.15], [5.323, 3.706, 8.488], [8.865, 1.651, 5.853], [7.66, 2.62, 6.372], [10.136, 1.412, 6.823], [7.285, 1.594, 12.98], [3.668, 0.393, 10.302], [8.237, 4.099, 6.12], [4.528, 6.225, 8.494], [0.446, 8.176, 12.205], [8.641, 9.618, 7.98], [7.549, 8.554, 5.128], [3.403, 0.871, 11.818], [2.916, 2.405, 11.819], [0.167, 6.698, 8.514], [8.772, 8.165, 7.278], [3.753, 8.69, 8.955], [2.823, 9.947, 9.307], [9.89, 0.076, 7.702], [9.653, 4.039, 10.225], [4.877, 0.937, 12.527], [0.75, 8.021, 7.718], [9.794, 7.225, 11.514], [0.975, 9.626, 11.653], [2.434, 0.303, 8.014], [6.865, 8.542, 11.144], [8.248, 7.709, 11.49], [2.202, 3.399, 10.763], [3.234, 4.203, 9.81], [5.025, 7.752, 8.539], [9.002, 6.321, 5.31], [6.17, 1.952, 10.294], [10.246, 2.674, 7.852], [8.829, 0.114, 10.719], [6.013, 2.256, 8.685], [10.1, 10.487, 11.713], [3.163, 4.462, 7.091], [10.114, 2.659, 9.485], [1.334, 4.458, 11.619], [7.391, 10.13, 11.357], [3.552, 1.296, 5.77], [1.809, 5.321, 6.789], [2.247, 10.339, 12.448], [9.44, 5.14, 6.338], [1.423, 5.681, 8.342], [2.34, 0.419, 6.404], [10.212, 4.322, 11.779], [8.935, 7.883, 5.67], [7.305, 10.165, 7.256], [1.5, 9.469, 10.124], [9.685, 3.158, 12.702], [4.047, 4.688, 8.483], [1.264, 8.144, 6.169], [5.156, 1.198, 7.788], [0.493, 4.634, 6.068], [6.191, 8.053, 9.701], [6.089, 2.084, 12.01], [9.054, 1.534, 10.0], [9.471, 5.82, 7.816], [0.996, 1.225, 5.998], [10.416, 8.448, 5.265], [9.705, 5.794, 12.258], [2.024, 6.709, 5.922], [6.22, 2.295, 5.66], [6.49, 9.203, 6.207], [7.465, 2.416, 7.976], [5.609, 8.139, 7.063], [10.302, 7.026, 10.007], [2.268, 9.375, 5.882], [1.159, 2.422, 9.963], [5.518, 10.246, 5.473], [4.414, 5.026, 23.822], [3.117, 8.466, 19.546], [6.899, 10.275, 22.054], [8.374, 3.276, 23.441], [9.833, 6.966, 19.787], [5.699, 8.41, 20.228], [10.129, 4.24, 15.234], [1.649, 3.272, 22.055], [4.417, 8.524, 23.818], [6.896, 3.276, 22.058], [9.621, 3.284, 21.854], [4.417, 1.525, 23.818], [8.246, 0.566, 18.38], [5.784, 5.026, 22.348], [4.374, 10.277, 21.861], [3.206, 4.92, 19.456], [7.169, 3.006, 19.441], [1.649, 6.772, 22.057], [1.974, 1.52, 23.869], [9.669, 1.528, 23.807], [4.945, 6.937, 17.892], [0.536, 5.023, 22.34], [4.942, 10.258, 18.262], [7.228, 8.527, 23.869], [1.974, 5.02, 23.87], [9.304, 3.13, 17.905], [5.252, 3.123, 17.65], [1.86, 0.198, 18.71], [0.091, 1.32, 17.937], [0.539, 8.521, 22.338], [4.37, 6.778, 21.863], [5.696, 5.242, 20.145], [8.27, 8.185, 19.546], [1.385, 2.881, 17.717], [8.453, 9.941, 16.407], [8.224, 9.068, 14.663], [4.695, 8.733, 16.93], [0.539, 1.522, 22.337], [7.23, 1.524, 23.868], [5.634, 1.158, 20.206], [5.112, 8.943, 15.042], [6.898, 9.85, 19.316], [5.122, 3.261, 19.545], [1.974, 8.524, 23.869], [10.357, 9.768, 17.351], [6.898, 6.775, 22.059], [1.652, 10.273, 22.052], [9.068, 2.784, 14.614], [0.35, 6.872, 18.031], [8.576, 5.405, 19.207], [9.667, 5.028, 23.814], [1.82, 3.446, 19.51], [9.669, 8.524, 23.809], [8.375, 6.774, 23.442], [4.369, 3.281, 21.863], [9.622, 6.776, 21.853], [7.227, 5.025, 23.872], [3.12, 3.271, 23.447], [8.375, 10.274, 23.439], [5.786, 1.525, 22.347], [9.625, 10.276, 21.853], [3.121, 10.272, 23.445], [0.556, 8.458, 20.216], [8.984, 3.531, 19.838], [3.292, 2.109, 19.802], [4.14, 6.704, 19.753], [3.121, 6.771, 23.447], [5.787, 8.526, 22.347], [3.673, 0.081, 19.772], [6.923, 8.844, 17.497], [0.377, 4.886, 20.21], [1.394, 8.728, 18.228], [7.51, 6.632, 14.451], [5.862, 8.435, 12.372], [2.755, 8.518, 16.797], [8.106, 6.282, 16.693], [7.192, 2.302, 17.259], [0.15, 2.05, 19.946], [6.541, 10.14, 13.883], [7.446, 3.441, 15.465], [6.937, 0.624, 15.841], [9.576, 1.314, 15.974], [5.141, 4.02, 14.895], [5.669, 3.59, 12.31], [3.823, 7.556, 13.527], [6.75, 5.068, 10.859], [9.794, 5.153, 17.037], [7.044, 6.737, 18.407]]}, "structure_after_r2SCAN": {"cell_angstrom": [10.5, 10.5, 29.0], "elements": "O Si O O Si Si O O O O O Si O Si O Si O O Si O O O O Si Si O Si O Si O Si O O O Si Si O O Si O O O Si O Si O Si Si Si O O O Si Si O O O Si O O O O O O O Si O O O O O O O O O Hf Hf O O O O O O O O Hf O O O O O O O Hf O O O O O O Hf Hf O O O O Hf O Hf Hf O O O Hf Hf O O O O Hf O O O Hf O Hf O O O Hf Hf Hf O Hf O Hf O Hf Hf Hf Hf O O Hf Tl O O O Lu O Lu O O O Tl O Tl Tl Lu Lu", "tags": "1000001100100110001011011011110010101011100100010011000011100010000010102122111222221221122212122111122111111221111212211121222222222211112211111111111111111111", "positions_angstrom": [[8.755, 9.472, 9.556], [5.124, 1.172, 6.15], [5.323, 3.706, 8.488], [8.865, 1.651, 5.853], [7.66, 2.62, 6.372], [10.136, 1.412, 6.823], [7.234, 1.659, 12.884], [3.617, 0.421, 10.296], [8.237, 4.099, 6.12], [4.528, 6.225, 8.494], [0.404, 8.191, 12.198], [8.641, 9.618, 7.98], [7.549, 8.554, 5.128], [3.326, 0.908, 11.802], [2.86, 2.443, 11.826], [0.167, 6.698, 8.514], [8.772, 8.165, 7.278], [3.753, 8.69, 8.955], [2.806, 9.94, 9.31], [9.89, 0.076, 7.702], [9.655, 4.096, 10.146], [4.813, 0.984, 12.481], [0.75, 8.021, 7.718], [9.759, 7.241, 11.498], [0.931, 9.639, 11.643], [2.434, 0.303, 8.014], [6.845, 8.555, 11.078], [8.223, 7.744, 11.459], [2.168, 3.436, 10.759], [3.221, 4.22, 9.809], [5.025, 7.752, 8.539], [9.002, 6.321, 5.31], [6.143, 1.934, 10.271], [10.246, 2.674, 7.852], [8.786, 0.146, 10.709], [6.013, 2.256, 8.685], [10.061, 10.503, 11.692], [3.163, 4.462, 7.091], [10.1, 2.681, 9.48], [1.288, 4.491, 11.605], [7.339, 10.147, 11.32], [3.552, 1.296, 5.77], [1.809, 5.321, 6.789], [2.186, 10.378, 12.433], [9.44, 5.14, 6.338], [1.423, 5.681, 8.342], [2.34, 0.419, 6.404], [10.162, 4.336, 11.731], [8.935, 7.883, 5.67], [7.305, 10.165, 7.256], [1.482, 9.459, 10.122], [9.589, 3.114, 12.539], [4.047, 4.688, 8.483], [1.264, 8.144, 6.169], [5.156, 1.198, 7.788], [0.493, 4.634, 6.068], [6.234, 8.056, 9.618], [6.003, 2.141, 11.956], [9.028, 1.559, 9.982], [9.471, 5.82, 7.816], [0.996, 1.225, 5.998], [10.416, 8.448, 5.265], [9.655, 5.804, 12.219], [2.024, 6.709, 5.922], [6.22, 2.295, 5.66], [6.49, 9.203, 6.207], [7.465, 2.416, 7.976], [5.609, 8.139, 7.063], [10.285, 7.053, 9.994], [2.268, 9.375, 5.882], [1.142, 2.442, 9.957], [5.518, 10.246, 5.473], [3.956, 5.071, 23.493], [2.686, 8.5, 19.202], [6.44, 10.32, 21.726], [7.915, 3.32, 23.112], [9.407, 7.01, 19.465], [5.252, 8.438, 19.897], [9.573, 4.317, 14.923], [1.19, 3.317, 21.727], [3.958, 8.569, 23.49], [6.437, 3.321, 21.73], [9.162, 3.329, 21.525], [3.958, 1.57, 23.49], [7.828, 0.592, 18.132], [5.325, 5.071, 22.02], [3.915, 10.322, 21.533], [2.78, 4.926, 19.138], [6.686, 3.071, 19.122], [1.19, 6.817, 21.729], [1.516, 1.565, 23.54], [9.21, 1.572, 23.479], [4.488, 6.946, 17.579], [0.077, 5.068, 22.012], [4.502, 10.312, 17.944], [6.77, 8.572, 23.541], [1.515, 5.065, 23.542], [8.846, 3.144, 17.624], [4.778, 3.138, 17.318], [1.424, 0.229, 18.398], [-0.342, 1.336, 17.666], [0.08, 8.566, 22.01], [3.912, 6.822, 21.534], [5.248, 5.305, 19.808], [7.845, 8.225, 19.256], [0.919, 2.927, 17.43], [8.049, 9.902, 16.211], [7.894, 8.994, 14.496], [4.268, 8.755, 16.646], [0.08, 1.566, 22.009], [6.771, 1.569, 23.54], [5.185, 1.208, 19.887], [4.745, 8.892, 14.761], [6.446, 9.898, 19.043], [4.646, 3.313, 19.219], [1.516, 8.568, 23.54], [9.939, 9.79, 17.069], [6.439, 6.82, 21.73], [1.193, 10.318, 21.724], [8.61, 2.737, 14.334], [-0.068, 6.911, 17.706], [8.122, 5.436, 18.966], [9.209, 5.073, 23.486], [1.363, 3.478, 19.22], [9.21, 8.569, 23.481], [7.916, 6.818, 23.114], [3.91, 3.326, 21.535], [9.163, 6.821, 21.525], [6.768, 5.07, 23.543], [2.661, 3.316, 23.119], [7.916, 10.319, 23.11], [5.327, 1.57, 22.019], [9.166, 10.321, 21.525], [2.662, 10.316, 23.116], [0.129, 8.494, 19.893], [8.506, 3.563, 19.537], [2.845, 2.142, 19.484], [3.671, 6.725, 19.434], [2.662, 6.816, 23.119], [5.328, 8.571, 22.018], [3.228, 0.124, 19.448], [6.472, 8.859, 17.246], [-0.062, 4.927, 19.887], [0.979, 8.752, 17.901], [7.223, 6.467, 14.223], [5.731, 8.416, 12.196], [2.33, 8.593, 16.456], [7.654, 6.286, 16.473], [6.744, 2.299, 16.982], [-0.278, 2.076, 19.663], [6.245, 10.079, 13.717], [6.985, 3.429, 15.205], [6.538, 0.595, 15.607], [9.147, 1.333, 15.716], [4.661, 4.14, 14.883], [5.548, 3.63, 12.23], [3.608, 7.475, 13.205], [6.771, 5.112, 10.895], [9.365, 5.144, 16.761], [6.58, 6.759, 18.187]]}, "run_times": ["melt and quench of 2 cells with the learned potential PET-MAD, 64 runs (160 atoms): 1,968 to 5,215 s each on 4 vCPUs (AMD EPYC, Intel Xeon).", "r²SCAN relaxation, 125 runs (160 atoms): 128 to 1,288 s each on 16 vCPUs (AMD EPYC, Intel Xeon).", "HSE06 single point, 4 runs (160 atoms): 514 to 918 s each on 16 vCPUs (AMD EPYC, Intel Xeon)."]}